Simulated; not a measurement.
{"formula": "AgSnSeS", "space_group": "P4mm", "property": "Mössbauer parameters", "of": {"nucleus": "119Sn"}, "method": {"name": "r²SCAN+rVV10", "program": "dft", "known_error": "In our tests its isomer shifts missed 27 measured ones by 0.12 mm/s on average, and its splittings were typically a quarter off, and too large for tin(II)."}, "notes": ["The parameters are for atoms at rest. Velocities are for the γ ray of 23.87 keV. The splitting has the sign of eQVzz, for the excited level's tabulated quadrupole moment Q of −132 mb (Stone, IAEA, INDC(NDS)-0833, 2021).", "The isomer shift is against CaSnO₃ or SnO₂, from the density at the nucleus by a straight line that is fitted to the measured shifts of 27 sites. How well it ranks similar crystals hasn't been tested.", "Spin–orbit coupling is left out, which can move the gradients at and beside Sn. In our tests it moved some heavy elements' by next to nothing, and Bi's in Bi₂Se₃ by over half."], "structure": {"cell": {"a": 3.848, "c": 6.179}, "sites": [["Ag", "1a", 0, 0, 0], ["Sn", "1b", 0.5, 0.5, 0.4431], ["Se", "1a", 0, 0, 0.5508], ["S", "1b", 0.5, 0.5, 0.0479]], "relaxed_in": "r²SCAN+rVV10", "starting_structure": "a calculated one from the Alexandria database"}, "values": {"sites": {"Sn": {"isomer_shift_mm_per_s": 2.57, "quadrupole_splitting_mm_per_s": 1.07, "Vzz_1e21_V_per_m2": -12.9, "asymmetry": 0, "Vzz_axis": "along c (towards a neighbouring S)"}}}, "ground_state": {"method": "r²SCAN+rVV10", "program": "dft", "energy_above_hull_meV_per_atom": 102, "magnetic_order": "none"}, "notes_on_the_results": {"notes": ["By Löwdin's projections, Sn's valence shell holds 1.57 s and 1.97 p electrons, of which the p orbital along the axis of Vzz holds 0.68 electrons, and the two across it 0.64 each on average. These counts move charge from anions to cations, so they compare only between sites with like neighbours, and to about 0.03 electron. In our tests an imbalance of under 0.2 electron followed the gradient poorly. In a few test crystals an s electron was worth about +3.6 mm/s of shift, and a p electron −0.4.", "The remaining notes are on the crystal's structure and ground state.", "The crystal's relaxation began in space group Cm with 4 atoms in the primitive cell, and ended within 0.03 Å of the higher symmetry of space group P4mm."]}, "run_times": {"this_property": ["r²SCAN+rVV10 single point with electric field gradients, 2 runs (4 atoms): 32 s (4,050 k-points) and 89 s (10,800 k-points) on 16 vCPUs (Intel Xeon).", "r²SCAN+rVV10 single point (4 atoms, 2,268 k-points): 20 s on 16 vCPUs (AMD EPYC).", "Together these used 38 vCPU-minutes."]}}